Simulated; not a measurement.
{"formula": "La3Cd2As6", "space_group": "C2/m", "property": "optical response and colour of a metal", "method": {"name": "r²SCAN", "program": "dft", "known_error": "In our tests on 21 metals, its reflectance near 633 nm missed the measured one by 4 percentage points in the median, but by 19 to 28 in copper, TiN and AuAl₂, and in an earlier test by 38 in VN."}, "notes": ["The spectrum is that of independent particles, without local fields or spin–orbit coupling. The free electrons' damping isn't calculated, but taken as 0.1 eV. The transitions between bands are smeared by 0.1 eV, and their lifetimes, which would smooth peaks and dips, are left out.", "A reflectance is a flat surface's at normal incidence, and the colour is that of its mirror reflection in daylight. They and ε are means over polarisations. The film is free-standing and has that mean ε, and the sunlight is AM1.5G. The sphere is far smaller than the wavelength, and a value for a range is a mean over photon energy. The dip is the lowest clear local minimum from 390 to 750 nm, and its place is only rough.", "r²SCAN misplaces the f levels of La, so the transitions from or to them are unreliable.", "The lowest plasmon is taken as the first energy at which ε₁ rises through zero with an ε₂ under 2, or under 5 if that zero is sharp. The strongest peak of energy loss can lie far higher. Over 8 eV ε₁ often grazes zero, so the plasmon can be many eV wide, and another zero could have counted. Its energy hasn't been tested against measurement."], "structure": {"cell": {"a": 22.043, "b": 4.098, "c": 12.325, "beta": 100.74}, "sites": [["La", "4i", 0.1089, 0, 0.5387], ["La", "4i", 0.1082, 0, 0.8672], ["La", "4i", 0.1091, 0, 0.2029], ["Cd", "4i", 0.2509, 0, 0.1038], ["Cd", "4i", 0.2509, 0, 0.3963], ["As", "2a", 0, 0, 0], ["As", "2d", 0, 0.5, 0.5], ["As", "4i", -0.0011, 0, 0.6659], ["As", "4i", 0.3314, 0, 0.61], ["As", "4i", 0.3317, 0, 0.9446], ["As", "4i", 0.3399, 0, 0.2796], ["As", "4i", 0.5009, 0, 0.1667]], "relaxed_in": "r²SCAN", "starting_structure": "a measured one from the Crystallography Open Database"}, "values": {"unscreened_plasma_energy_of_free_electrons_eV": 4.11, "least_unscreened_plasma_energy_over_polarisations_eV": 0.46, "polarisation_of_plasmon_and_onset": "in the direction in which the crystal conducts best", "lowest_plasmon_eV": 13.9, "interband_onset_eV": null, "reflectance_percent": {"450 nm": 41, "550 nm": 40, "633 nm": 36, "650 nm": 36}, "permittivity_at_633_nm": {"ε1": 9.7, "ε2": 8.5}, "dip_in_reflectance": {"wavelength_nm": 650, "reflectance_percent": 36}, "interband_ε2": {"0.5 eV": 15, "0.75 eV": 6.2, "1 eV": 3.1, "1.25 eV": 8.8, "1.5 eV": 9.5, "2 eV": 8.7, "3 eV": 14, "5 eV": 9.3}, "colour_CIELAB": {"L*": 69, "a*": -2, "b*": -2, "C*": 3}, "sunlight_absorbed_by_an_opaque_piece_percent": 54, "daylight_through_a_10_nm_film_percent": 36, "width_of_hyperbolic_range_eV": 0.77, "absorption_of_a_small_sphere_in_water_um2_per_um3": {"400 to 700 nm": 11, "700 to 1350 nm": 8.3}, "mean_interband_ε2_from_800_to_2500_nm": 7.8}, "ground_state": {"method": "r²SCAN", "program": "dft", "energy_above_hull_meV_per_atom": 15, "magnetic_order": "none"}, "notes_on_the_results": {"notes": ["The free electrons' plasma energy is 4.11 eV (5.0 along b, 5.0 along c and 0.5 perpendicular to the bc plane). The plasmon is given for light polarised in the direction in which the crystal conducts best. That polarisation's ε₁ first rises through zero at 1.18 eV, but with an ε₂ of 8.9 that is too damped to count as a plasmon. The lowest zero that is sharp, or has little loss, is the plasmon at 13.90 eV.", "Up to 8 eV, the mean ε₂ of the transitions between bands has local peaks of 11 at 1.4 eV and 18 at 3.6 eV. For light polarised in the direction in which the crystal conducts best, the ε₂ of the transitions between bands is already over 1 at 0.3 eV, the lowest energy that is looked at, so no onset is given. A clear window, in which it stays under 1 just above the plasmon, is looked for only where the plasmon lies under 5 eV.", "At 633 nm, depending on the polarisation, the reflectance runs from 33 to 41%, a contrast of 9 points by the unrounded values.", "Between 0.5 and 5 eV, a small sphere of it in water absorbs with its most prominent peak at 1.11 eV, where its cross-section for each volume is 12 μm² per μm³ and ε is −4.0 + 6.8i for the polarisation that absorbs most. By 5 eV that cross-section has risen further, to 53. The sphere's plasmon needs ε₁ near −3.5 and a small ε₂.", "From 0.3 eV, the lowest energy that is looked at, to 1.07 eV the crystal is hyperbolic: ε₁ is negative for one polarisation and positive for another, and in both larger in size than ε₂. The loss matters least at 0.84 eV, where ε is −27 + 10i along c and 17 + 0.24i perpendicular to the bc plane. Its upper end is set by the negative ε₁, and just beyond it ε is −6.0 + 6.4i along c."]}, "run_times": {"this_property": ["r²SCAN single point with independent-particle optics (22 atoms, 144 k-points, 387 bands, k·p interpolation between the k-points): 4.5 min on 16 vCPUs (AMD EPYC)."]}}